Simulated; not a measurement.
{"formula": "La2AgCuO2Se2", "space_group": "P-4m2", "property": "refractive index and optical absorption", "method": {"name": "r²SCAN by independent particles, moved to HSE06's gap, without excitons, local fields, phonons or spin–orbit coupling", "program": "dft", "known_error": "In our tests on 54 crystals with direct gaps over 1.2 eV, it missed the refractive index measured below the gap by 3% on average, while Abbe numbers were about a quarter too high, and absorption near the edge was often only half the measured."}, "notes": ["r²SCAN misplaces the f levels of La, so the transitions from or to them are unreliable.", "The onsets share the error of HSE06's gap. In our tests on 80 compounds of Cu or Ag, HSE06 missed the measured gap by 0.35 eV on average, and was usually too narrow.", "The remaining notes are on the crystal's structure and ground state.", "r²SCAN binds monovalent Cu in oxides too weakly against divalent Cu and the metal, by about 0.1 eV for each Cu atom in our test against measurement. So it makes Cu₂O unstable against CuO and Cu, though the real one is stable.", "r²SCAN puts Cu's and Ag's filled d levels too high, so such a compound's gap is typically 0.6 to 1.1 eV too narrow, and can close."], "caution": "Some of these results are doubtful; see the notes after them.", "values": {"refractive_index_at_long_wavelengths": 2.56, "electronic_permittivity": 6.56, "refractive_index_at_589_nm": 2.76, "refractive_index_at_589_nm_by_polarisation": {"across c": 2.78, "along c": 2.71}, "birefringence_at_long_wavelengths": 0.031, "birefringence_at_589_nm": 0.065, "abbe_number": null, "onset_of_direct_absorption_at_1_per_μm_eV": 2.42, "onset_above_band_gap_eV": 0.06, "onset_of_direct_absorption_at_10_per_μm_eV": 3.17, "direct_absorption_at_589_nm_per_μm": 0, "efficiency_of_an_ideal_solar_cell_0.5_μm_thick_by_direct_absorption_percent": 13.2}, "structure": {"cell": {"a": 4.096, "c": 9.142}, "sites": [["Ag", "1a", 0, 0, 0], ["La", "2g", 0, 0.5, 0.3664], ["Cu", "1b", 0.5, 0.5, 0], ["O", "1c", 0.5, 0.5, 0.5], ["O", "1d", 0, 0, 0.5], ["Se", "2g", 0, 0.5, 0.8163]], "relaxed_in": "r²SCAN", "starting_structure": "a calculated one from the Open Quantum Materials Database"}, "ground_state": {"method": "r²SCAN", "program": "dft", "energy_above_hull_meV_per_atom": 29, "magnetic_order": "none"}, "notes_on_the_results": {"notes": ["Every transition is moved up by 0.63 eV, which makes the least direct gap 2.36 eV, as in HSE06. That is also its band gap.", "The transition across r²SCAN's least direct gap, at Γ, is allowed: its Kane energy 2|p|²/m is 2.15 eV, as a mean over polarisations (3.2 across c and 0.00 along c). That is summed over the 2 transitions within about 0.03 eV of the lowest.", "Some polarisation reaches 1 per μm at 2.39 eV, and at 3.05 eV all of them do, a spread of 0.66 eV. By axis, it is first reached at 2.39 eV across c and 3.05 eV along c.", "Up to 9 eV, the mean ε₂, smoothed, has peaks of 7.7 at 4.5 eV, 7.7 at 5.7 eV, 7.7 at 6.7 eV and 8.5 at 7.9 eV.", "The mean index rises by 0.2001 from 656 to 486 nm, for an Abbe number of 8.8, which doesn't count, since the crystal absorbs at or near those wavelengths.", "Sunlight (AM1.5G) offers 8.1 mA/cm² above the band gap of 2.36 eV, of which a film 500 nm thick on a mirror, with no reflection at its front, absorbs 7.0. With only the radiative loss of a perfect absorber with that gap, a film's efficiency would be 13.2%.", "Spin–orbit coupling, which is left out, narrows the band gap by 0.07 eV, and may move the onsets by as much."]}, "run_times": {"this_property": ["HSE06 single point (8 atoms, 64 k-points): 15 s on 16 vCPUs (AMD EPYC).", "r²SCAN single point with independent-particle optics, 2 runs (8 atoms, 100 k-points): 17 s (1 k-point for the optics, 38 empty bands) and 2.3 min (55 empty bands) on 4 vCPUs (AMD EPYC).", "Together these used 14 vCPU-minutes."]}}